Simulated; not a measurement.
{"formula": "SrS2", "space_group": "C2/c", "property": "orbital make-up of the electronic states", "method": {"name": "r²SCAN+rVV10, with Löwdin's projections of the states", "program": "our DFT code", "known_error": "In our tests on 61 crystals, our DFT code and VASP agreed within 0.05 eV on a centre and 1 point on a share nine times in ten, but another choice of orbitals often changes a share by 10 to 60% of itself, and typically moves a centre by 0.1 eV, or by 0.3 for an early metal's d and 0.7 for a metal's p."}, "notes": ["Our DFT code projects the states on free atoms' orbitals, made orthogonal by Löwdin's method, and our own script averages over energy, so counts and shares are approximate.", "A shell's centre is the mean energy of the middle 80% of its filled states, over all its element's atoms, and its marks are the means around their 10% and 90% points. Its count includes its share of the bonds, so a formally empty shell has one too.", "Energies are from the valence-band top, and states are counted down to −17 eV. A shell may have gaps between its marks, so its centre is a mean and needn't be a level. Weight in a distant band can pull a mark far out, and the centre too.", "The shares of the highest filled and the lowest empty state are means over any states that are degenerate with them. Those within 0.3 eV can differ, since a flatter band nearby can outweigh that state.", "The rest of the states lies in shells that aren't named, such as most elements' outer s, or in no orbital, as between the atoms. Most metals' empty p shells aren't projected on, so their neighbours' counts and shares take in part of that weight.", "The empty d shell of Sr is projected on for the shares, and not for the counts.", "The d shell of Sr is wide enough to take in part of the neighbours' states, so its weight in the filled states can be too high.", "The remaining notes are on the crystal's structure and ground state.", "The gap in r²SCAN+rVV10 is typically 20 to 30% too narrow, by our tests."], "caution": "The crystal's structure or ground state is in some doubt; see the notes after the results.", "values": {"filled_shells": {"S 3p": {"electrons_per_atom": 4.8, "centre_eV": -2.55, "lower_mark_eV": -5.9, "upper_mark_eV": -0.5}}, "shares_within_0.3_eV_of_the_valence_band_top_percent": {"S 3p": 89, "Sr 4d": 9, "the rest": 2}, "shares_within_0.3_eV_of_the_conduction_band_bottom_percent": {"S 3p": 70, "Sr 4d": 10, "the rest": 20}, "shares_of_the_highest_filled_state_percent": {"S 3p": 90, "Sr 4d": 9, "the rest": 1}, "shares_of_the_lowest_empty_state_percent": {"S 3p": 68, "Sr 4d": 14, "the rest": 18}}, "structure": {"cell": {"a": 9.04, "b": 4.529, "c": 8.411, "beta": 118.46}, "sites": [["Sr", "4e", 0, 0.1357, 0.25], ["S", "8f", 0.1605, 0.3641, 0.0247]], "relaxed_in": "r²SCAN+rVV10", "starting_structure": "a calculated one from the Alexandria database"}, "ground_state": {"method": "r²SCAN+rVV10", "program": "our DFT code", "energy_above_hull_meV_per_atom": 18, "magnetic_order": "none"}, "notes_on_the_results": {"notes": ["The remaining notes are on the crystal's structure and ground state.", "Another structure of this formula, a measured one (COD 2107167) in space group I4/mcm, lies 14 meV per atom below the crystal."]}, "run_times": {"this_property": ["Our DFT code, r²SCAN+rVV10 single point with density of states, 2 runs (6 atoms, 7×7×7 k-mesh, 14×14×14 k-mesh for the density of states): 20 to 21 s each on 16 vCPUs (AMD EPYC).", "Of these, the runs added for the analysis of the shells (methods run: r²SCAN+rVV10) used 5.3 vCPU-minutes.", "Of these, the runs added for the analysis of the band edges (methods run: r²SCAN+rVV10) used 5.6 vCPU-minutes.", "A calculation may also rest on runs that weren't added for it."]}}